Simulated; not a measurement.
{"formula": "Sn5O2(PO4)2", "space_group": "P-1", "property": "orbital make-up of the electronic states", "method": {"name": "r²SCAN, with Löwdin's projections of the states", "program": "our DFT code", "known_error": "In our tests on 61 crystals, our DFT code and VASP agreed within 0.05 eV on a centre and 1 point on a share nine times in ten, but another choice of orbitals often changes a share by 10 to 60% of itself, and typically moves a centre by 0.1 eV, or by 0.3 for an early metal's d and 0.7 for a metal's p."}, "notes": ["Our DFT code projects the states on free atoms' orbitals, made orthogonal by Löwdin's method, and our own script averages over energy, so counts and shares are approximate.", "A shell's centre is the mean energy of the middle 80% of its filled states, over all its element's atoms, and its marks are the means around their 10% and 90% points. Its count includes its share of the bonds, so a formally empty shell has one too.", "What a shell has below the lowest energy that is counted, as in the 2s bands of N, O and F, is left out, so its count can be short.", "Energies are from the valence-band top, and states are counted down to −12 eV, or −17 for Sn 5s. A shell may have gaps between its marks, so its centre is a mean and needn't be a level. Weight in a distant band can pull a mark far out, and the centre too.", "The shares of the highest filled and the lowest empty state are means over any states that are degenerate with them. Those within 0.3 eV can differ, since a flatter band nearby can outweigh that state.", "The rest of the states lies in shells that aren't named, such as most elements' outer s, or in no orbital, as between the atoms.", "These states are calculated without spin–orbit coupling, which would split Sn 5p.", "The remaining notes are on the crystal's structure and ground state.", "The gap in r²SCAN is typically 20 to 30% too narrow, by our tests."], "structure": {"cell": {"a": 7.209, "b": 7.233, "c": 12.994, "alpha": 88.56, "beta": 86.54, "gamma": 61.73}, "sites": [["Sn", "2i", -0.0023, 0.3064, 0.3349], ["Sn", "2i", 0.062, 0.7664, 0.3684], ["Sn", "2i", 0.1964, 0.194, 0.8819], ["Sn", "2i", 0.325, 0.6928, 0.1249], ["Sn", "2i", 0.4432, 0.7828, 0.6414], ["P", "2i", 0.0617, 0.8029, 0.8954], ["P", "2i", 0.4768, 0.2385, 0.6223], ["O", "2i", 0.061, 0.7084, 0.212], ["O", "2i", 0.0792, 0.7089, 0.0062], ["O", "2i", 0.1112, 0.6266, 0.8172], ["O", "2i", 0.1154, 0.9093, 0.6494], ["O", "2i", 0.1673, 0.025, 0.1144], ["O", "2i", 0.2232, 0.8839, 0.8808], ["O", "2i", 0.3194, 0.4737, 0.6134], ["O", "2i", 0.3473, 0.7908, 0.3051], ["O", "2i", 0.3582, 0.1197, 0.6655], ["O", "2i", 0.4105, 0.8519, 0.4824]], "relaxed_in": "r²SCAN", "starting_structure": "a calculated one from the Materials Project"}, "values": {"filled_shells": {"Sn 5s": {"electrons_per_atom": 1.6, "centre_eV": -3.91, "lower_mark_eV": -8.3, "upper_mark_eV": -0.4}, "Sn 5p": {"electrons_per_atom": 1.2, "centre_eV": -3.17, "lower_mark_eV": -6.9, "upper_mark_eV": -0.5}, "P 3p": {"electrons_per_atom": 1.1, "centre_eV": -6.36, "lower_mark_eV": -8.0, "upper_mark_eV": -4.0}, "O 2p": {"electrons_per_atom": 5.0, "centre_eV": -4.03, "lower_mark_eV": -7.7, "upper_mark_eV": -1.8}}, "shares_within_0.3_eV_of_the_valence_band_top_percent": {"Sn 5s": 41, "O 2p": 33, "Sn 5p": 23, "the rest": 2}, "shares_within_0.3_eV_of_the_conduction_band_bottom_percent": {"Sn 5p": 74, "O 2p": 8, "Sn 5s": 3, "P 3p": 1, "the rest": 15}, "shares_of_the_highest_filled_state_percent": {"Sn 5s": 44, "O 2p": 33, "Sn 5p": 21, "the rest": 1}, "shares_of_the_lowest_empty_state_percent": {"Sn 5p": 72, "O 2p": 8, "Sn 5s": 3, "the rest": 17}}, "ground_state": {"method": "r²SCAN", "program": "our DFT code", "energy_above_hull_meV_per_atom": 0, "magnetic_order": "none"}, "run_times": {"this_property": ["Our DFT code, r²SCAN single point with density of states (34 atoms, 48 k-points, 405-point k-mesh for the density of states): 4.5 min on 16 vCPUs (AMD EPYC)."]}}